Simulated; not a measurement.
{"property": "hyperfine couplings of a paramagnetic defect, as ESR and ENDOR would see them", "host": "silicon", "formula": "Si", "defect": "Sn on a site of Si next to an interstitial C", "symbol": "Sn_Si–C_i", "charge": -1, "spin_S": "1/2", "method": "Every coupling is calculated by DFT, and not measured, in the plane-wave PAW program VASP 6.6.1 (a patched build), with the tensors as in Szász, Hornos, Marsman and Gali (Phys. Rev. B 88, 075202). Each is under its method's name: the screened hybrid HSE06; DD-PBE0, an unscreened hybrid with a share of 1/ε∞ = 0.089 of exact exchange (with ε∞ from HSE06 in our DFT code); the meta-GGA r²SCAN; or the GGA PBEsol. With less exact exchange a trapped carrier tends to spread further. The cell has 216 sites, on r²SCAN's lattice from our DFT code, with the Γ point alone, a cutoff of 400 eV and the PAW files C, Si_GW and Sn_d_GW. The starting structure and the spin came from an earlier search over sites, shapes and spins, in r²SCAN and HSE06 in our DFT code. HSE06 relaxed it at that spin, aiming at forces under 0.05 eV/Å. Each method was then made self-consistent at that one structure and spin, from HSE06's orbitals. To show the one k-point's error, which is probably smaller in the hybrids, PBEsol was also run on a 2×2×2 Monkhorst–Pack mesh. The contact term includes VASP's perturbative term for the core's polarisation at C, which VASP finds with a GGA's potential in every method. It leaves out the frozen core's polarisation at Si and Sn. The calculation is scalar-relativistic, with no spin–orbit coupling, and so has no g shift and no orbital term. It has no vibrations either. Nuclear spins, moments and abundances are from EasySpin's table, after Stone (IAEA INDC(NDS)-0658 and 0650).", "lab_check": "For nuclei other than transition-metal guests' own, the method passed its check against 73 measured couplings of 45 centres: HSE06's median error in a coupling's size was 7%, with 65 within 30%. DD-PBE0's was 7%, r²SCAN's 10% and PBEsol's 19%. HSE06's median error in 16 measured quadrupole couplings' sizes was 8%, and 58 of 71 centres had the point group of their source's model. Signs weren't checked, and many of the measured values were read from abstracts or from others' tables. Another 8 measured centres have no finished calculation.", "known_error": "In tests in HSE06 on a few centres, the largest coupling of the atom with the most spin changed by up to 7% in a cell twice as large (5 centres, in SiC, AlN, Si₃N₄ and HfO₂), by up to 3% with a higher cutoff and finer grids (9 centres), and by under 1% when relaxed further (10). In the first two of those tests, weaker couplings changed by up to 11% and 6%. All of those were at the Γ point. For five more centres in smaller cells of InGaZnO₄, In₂O₃ and ZnO, three of them at a mean-value point, the higher cutoff and finer grids changed none by over 4%. In narrower gaps the spin reaches further, and the errors are larger: for Se⁺ in Si, in PBEsol, 512 sites on a mesh changed the nearest Si's coupling by about 20%, and a weaker one by over a factor of two. Each PAW file was tested on a few small radicals or free ions, against all-electron X2C in PySCF in the same functional, with the coupling's operator by our own code. Each isotope below has VASP's error in a for the worst test with s-like spin, and for the worst with pure p or d spin, whose a comes from polarisation alone, where there was such a test. Those errors are percentages of the all-electron HSE06 value, and a positive one lies on the side away from zero. With p or d spin, much of r²SCAN's and PBEsol's difference from HSE06 in a is this error in the core's treatment, so b and the atoms' spins compare the functionals more fairly. The field gradients weren't tested in that way. Quadrupole couplings of B, Zn, Ga, Ge and In may be somewhat off. Searching 61 defects again, with three times the random moves, found a lower state at 7 of their 183 stable charges (4%).", "definitions": "Couplings are for H = S·A·I, with the state's whole spin S, and include the sign of the isotope's magnetic moment. The isotropic part a is the contact term. The axial part b is half of the dipolar principal value of largest size, so an axial tensor has a + 2b along its axis and a − b across it. At g = 2, 28.0 MHz splits a line by 1 mT. Vzz is the electric field gradient's principal value of largest size, and η is |Vxx − Vyy|/|Vzz|. In the methods other than HSE06, b and Vzz are from the principal values whose axes lie nearest to HSE06's. An atom's spin is the net spin, in electrons, of all the space that is nearer to it than to any other atom, so a vacancy's is shared among its neighbours. The parts by angular momentum are those within its PAW sphere, which misses much of a diffuse orbital and can take in some of a neighbour's. Places are in Å from the defect's middle. They and the axes are in the Cartesian frame of the primitive cell below. A small v is a vacancy.", "notes": ["In HSE06 13% of the net spin lies on the half of the cell's atoms that are furthest from the defect and from its main spins, so its couplings probably depend on the cell's size."], "structure_in_HSE06": {"in_words": "One C lies between the sites, with 3 Si at 1.76 to 1.79 Å. One Sn lies 0.34 Å from a 4-fold site of Si, with 5 Si at 2.55 to 3.24 Å. Those two atoms are 3.77 Å apart. Of the host's other atoms, these have drawn apart: Si–Si from 2.36 to 3.10 Å.", "atoms_as_element_x_y_z_spin": ["C 1.28 -1.28 -0.53 0.01", "Sn -1.28 1.28 0.53 0.03", "Si 0.97 -0.96 1.18 0.33", "Si 0.11 -0.11 -1.20 0.03", "Si 2.50 -2.49 -1.04 0.01", "Si -0.03 2.94 2.01 0.00", "Si -2.94 0.04 2.01 0.00", "Si -2.86 2.86 -0.86 0.06", "Si 1.21 -3.99 -2.27 0.01", "Si 3.99 -1.21 -2.27 0.01"]}, "spin_on_all_atoms_by_element": {"HSE06": {"C": 0.01, "Si": 0.96, "Sn": 0.03}, "DD-PBE0": {"C": 0.01, "Si": 0.97, "Sn": 0.03}, "r²SCAN": {"C": 0.01, "Si": 0.97, "Sn": 0.02}, "PBEsol": {"C": 0.0, "Si": 0.97, "Sn": 0.03}, "PBEsol on the mesh": {"C": 0.01, "Si": 0.96, "Sn": 0.03}}, "isotopes": {"¹¹⁹Sn": {"I": "1/2", "γ/2π_MHz/T": -15.966, "natural_abundance_percent": 8.59, "tests_on_radicals": {"with s-like spin": {"all_electron_a_in_HSE06_MHz": -4108, "VASP's_error_percent": {"HSE06": -2, "r²SCAN": -3, "PBEsol": 4}}, "with pure p spin": {"all_electron_a_in_HSE06_MHz": -1134, "VASP's_error_percent": {"HSE06": -9, "r²SCAN": -22, "PBEsol": 8}}, "VASP's_error_in_b_in_HSE06_percent": 0}}, "¹³C": {"I": "1/2", "γ/2π_MHz/T": 10.708, "natural_abundance_percent": 1.07, "tests_on_radicals": {"with s-like spin": {"all_electron_a_in_HSE06_MHz": 288, "VASP's_error_percent": {"HSE06": 1, "r²SCAN": 9, "PBEsol": 5}}, "with pure p spin": {"all_electron_a_in_HSE06_MHz": 83.2, "VASP's_error_percent": {"HSE06": 5, "r²SCAN": 40, "PBEsol": 19}}, "VASP's_error_in_b_in_HSE06_percent": 3}}, "²⁹Si": {"I": "1/2", "γ/2π_MHz/T": -8.465, "natural_abundance_percent": 4.6832, "tests_on_radicals": {"with s-like spin": {"all_electron_a_in_HSE06_MHz": -416, "VASP's_error_percent": {"HSE06": 1, "r²SCAN": -5, "PBEsol": 2}}, "with pure p spin": {"all_electron_a_in_HSE06_MHz": -145, "VASP's_error_percent": {"HSE06": 3, "r²SCAN": -15, "PBEsol": 8}}, "VASP's_error_in_b_in_HSE06_percent": -1}}}, "about_the_shells": "No symmetry was imposed on the runs. The approximate point group has those of the crystal's operations that keep the nearby atoms within 0.07 Å (0.2 Å in a flexible network, if its bonds match), and the main spins and their couplings within 15%, in HSE06 or on a mesh if one was run. Spins and tensors are averaged over it, since the supercell and its k-point often have less symmetry than the defect. Where they split like nuclei by more than that, the group found is too low. A shell is the nuclei of one element that lie about as far from the defect's middle and whose principal values match within about 5% of the largest, by symmetry or by chance. Its values are their mean, and its place, neighbours and axis are those of one of them. Only the defect's own atoms, those with the most spin and the most strongly coupled are given, and none that lies nearly as close to the defect's image in the next cell. The values are for one frozen structure, whose spin can be gathered on fewer atoms than ESR finds. A real centre that hops or tunnels between like distortions shows their average, and one on another of the host's sites may differ.", "approximate_point_group": "Cs", "shells": [{"nucleus": "¹¹⁹Sn", "count": 1, "role": "the defect's own", "place_Å": "-1.28 1.28 0.53", "from_the_nearest_atom_with_the_most_spin_Å": 3.24, "neighbours": "4 Si at 2.55 to 2.63 Å", "spin_on_each_atom": {"HSE06": 0.031, "DD-PBE0": 0.03, "r²SCAN": 0.023, "PBEsol": 0.027, "PBEsol on the mesh": 0.032}, "spin_in_its_sphere_in_HSE06": {"s": 0.011, "p": -0.006, "d": 0.013, "f": 0.001}, "isotropic_a_MHz": {"HSE06": -527, "DD-PBE0": -509, "r²SCAN": -538, "PBEsol": -451, "PBEsol on the mesh": -460}, "axial_b_MHz": {"HSE06": 24.3, "DD-PBE0": 17.2, "r²SCAN": 28.0, "PBEsol": 8.73, "PBEsol on the mesh": 9.91}, "principal_values_in_HSE06_MHz": [-568, -534, -478], "axis_of_b_in_HSE06": "0.68 -0.68 0.27"}, {"nucleus": "¹³C", "count": 1, "role": "the defect's own", "place_Å": "1.28 -1.28 -0.53", "from_the_nearest_atom_with_the_most_spin_Å": 1.76, "neighbours": "3 Si at 1.76 to 1.79 Å", "spin_on_each_atom": {"HSE06": 0.006, "DD-PBE0": 0.005, "r²SCAN": 0.008, "PBEsol": 0.004, "PBEsol on the mesh": 0.009}, "spin_in_its_sphere_in_HSE06": {"p": 0.001}, "isotropic_a_MHz": {"HSE06": -0.5, "DD-PBE0": -0.47, "r²SCAN": 3.22, "PBEsol": -0.99, "PBEsol on the mesh": 0.2}, "core's_part_of_a_in_HSE06_MHz": -0.21, "axial_b_MHz": {"HSE06": 1.18, "DD-PBE0": 0.92, "r²SCAN": 0.98, "PBEsol": 0.51, "PBEsol on the mesh": 0.93}, "principal_values_in_HSE06_MHz": [-2.09, 1.86, -1.27], "axis_of_b_in_HSE06": "0.71 -0.71 0.04"}, {"nucleus": "²⁹Si", "count": 1, "role": "the one with the most spin in HSE06", "place_Å": "0.97 -0.96 1.18", "neighbours": "1 C at 1.76 Å and 2 Si at 2.29 Å", "spin_on_each_atom": {"HSE06": 0.331, "DD-PBE0": 0.28, "r²SCAN": 0.317, "PBEsol": 0.207, "PBEsol on the mesh": 0.24}, "spin_in_its_sphere_in_HSE06": {"s": 0.018, "p": 0.109, "d": 0.002}, "isotropic_a_MHz": {"HSE06": -146, "DD-PBE0": -117, "r²SCAN": -161, "PBEsol": -88.7, "PBEsol on the mesh": -108}, "axial_b_MHz": {"HSE06": -35.9, "DD-PBE0": -30.9, "r²SCAN": -35.1, "PBEsol": -23.0, "PBEsol on the mesh": -26.3}, "principal_values_in_HSE06_MHz": [-217, -110, -109], "axis_of_b_in_HSE06": "0.71 -0.71 0.07"}, {"nucleus": "²⁹Si", "count": 1, "place_Å": "-2.86 2.86 -0.86", "from_the_nearest_atom_with_the_most_spin_Å": 5.78, "neighbours": "3 Si at 2.34 to 2.37 Å and 1 Sn at 2.63 Å", "spin_on_each_atom": {"HSE06": 0.06, "DD-PBE0": 0.057, "r²SCAN": 0.063, "PBEsol": 0.051, "PBEsol on the mesh": 0.052}, "spin_in_its_sphere_in_HSE06": {"s": 0.01, "p": 0.02}, "isotropic_a_MHz": {"HSE06": -91.8, "DD-PBE0": -82.8, "r²SCAN": -92.5, "PBEsol": -72.9, "PBEsol on the mesh": -86.1}, "axial_b_MHz": {"HSE06": -6.08, "DD-PBE0": -5.69, "r²SCAN": -6.24, "PBEsol": -5.08, "PBEsol on the mesh": -4.99}, "principal_values_in_HSE06_MHz": [-104, -85.9, -85.5], "axis_of_b_in_HSE06": "0.58 -0.58 0.57"}, {"nucleus": "²⁹Si", "count": 1, "place_Å": "2.50 -2.49 -1.04", "from_the_nearest_atom_with_the_most_spin_Å": 3.1, "neighbours": "1 C at 1.79 Å and 3 Si at 2.32 to 2.41 Å", "spin_on_each_atom": {"HSE06": 0.011, "DD-PBE0": 0.011, "r²SCAN": 0.012, "PBEsol": 0.011, "PBEsol on the mesh": 0.01}, "spin_in_its_sphere_in_HSE06": {"s": 0.006, "p": 0.002}, "isotropic_a_MHz": {"HSE06": -53.8, "DD-PBE0": -52.5, "r²SCAN": -54.0, "PBEsol": -50.1, "PBEsol on the mesh": -45.2}, "axial_b_MHz": {"HSE06": -0.72, "DD-PBE0": -0.6, "r²SCAN": -0.62, "PBEsol": -0.44, "PBEsol on the mesh": -0.64}, "principal_values_in_HSE06_MHz": [-55.2, -53.4, -52.8], "axis_of_b_in_HSE06": "-0.47 0.47 0.75"}, {"nucleus": "²⁹Si", "count": 1, "place_Å": "0.11 -0.11 -1.20", "from_the_nearest_atom_with_the_most_spin_Å": 2.67, "neighbours": "1 C at 1.79 Å, 2 Si at 2.31 Å and 1 Sn at 2.62 Å", "spin_on_each_atom": {"HSE06": 0.031, "DD-PBE0": 0.029, "r²SCAN": 0.027, "PBEsol": 0.025, "PBEsol on the mesh": 0.029}, "spin_in_its_sphere_in_HSE06": {"s": 0.005, "p": 0.003, "d": 0.004}, "isotropic_a_MHz": {"HSE06": -50.6, "DD-PBE0": -45.1, "r²SCAN": -47.0, "PBEsol": -37.6, "PBEsol on the mesh": -34.5}, "axial_b_MHz": {"HSE06": -1.62, "DD-PBE0": -1.51, "r²SCAN": -1.57, "PBEsol": -1.31, "PBEsol on the mesh": -1.55}, "principal_values_in_HSE06_MHz": [-53.9, -49.5, -48.5], "axis_of_b_in_HSE06": "-0.42 0.42 0.80"}, {"nucleus": "²⁹Si", "count": 2, "place_Å": "1.21 -3.97 3.36", "from_the_nearest_atom_with_the_most_spin_Å": 3.72, "neighbours": "4 Si at 2.33 to 2.36 Å", "spin_on_each_atom": {"HSE06": 0.028, "DD-PBE0": 0.027, "r²SCAN": 0.027, "PBEsol": 0.024, "PBEsol on the mesh": 0.025}, "spin_in_its_sphere_in_HSE06": {"s": 0.002, "p": 0.006, "d": 0.001}, "isotropic_a_MHz": {"PBEsol": -12.4, "PBEsol on the mesh": -17.9}, "axial_b_MHz": {"HSE06": -2.62, "DD-PBE0": -2.47, "r²SCAN": -2.68, "PBEsol": -2.17, "PBEsol on the mesh": -2.17}, "principal_values_in_HSE06_MHz": [-27.1, -19.7, -18.7], "axis_of_b_in_HSE06": "0.75 -0.29 0.60"}, {"nucleus": "²⁹Si", "count": 1, "place_Å": "2.57 -2.57 4.67", "from_the_nearest_atom_with_the_most_spin_Å": 4.17, "neighbours": "4 Si at 2.35 to 2.36 Å", "spin_on_each_atom": {"HSE06": 0.002, "DD-PBE0": 0.003, "r²SCAN": 0.002, "PBEsol": 0.004, "PBEsol on the mesh": 0.004}, "spin_in_its_sphere_in_HSE06": {"s": 0.002, "p": -0.001}, "isotropic_a_MHz": {"PBEsol": -29.5}, "axial_b_MHz": {"HSE06": -0.23, "DD-PBE0": -0.19, "r²SCAN": -0.26, "PBEsol": -0.14, "PBEsol on the mesh": -0.12}, "principal_values_in_HSE06_MHz": [-22.2, -21.6, -21.3], "axis_of_b_in_HSE06": "0.54 -0.54 0.65"}], "agreement_between_methods": {"about": "Each is against HSE06. The overlap is 1 − Σ|s − s′|/Σ(|s| + |s′|) over all atoms, and is 1 where their spins are the same. The counts and the mean are over the shells above that have a principal value of 5 MHz or more in HSE06, and the mean is of the changes' sizes, in the principal value whose axis lies nearest to that of HSE06's largest.", "DD-PBE0": {"overlap_of_the_atoms'_spins": 0.93, "shells_with_the_same_sign_of_a": "7 of 7", "same_strongest_shell": true, "mean_change_in_the_largest_principal_value_percent": 11}, "r²SCAN": {"overlap_of_the_atoms'_spins": 0.95, "shells_with_the_same_sign_of_a": "7 of 7", "same_strongest_shell": true, "mean_change_in_the_largest_principal_value_percent": 4}, "PBEsol": {"overlap_of_the_atoms'_spins": 0.83, "shells_with_the_same_sign_of_a": "7 of 7", "same_strongest_shell": true, "mean_change_in_the_largest_principal_value_percent": 26}}, "host_crystal": {"space_group": "Fd-3m", "primitive_cell_Å": ["0.0000 2.7221 -2.7221", "-2.7221 -2.7221 0.0000", "0.0000 2.7221 2.7221"], "supercell_matrix": [[-3, -6, -3], [-3, 0, 3], [-3, 0, -3]], "nearest_image_Å": 16.3}, "run_times": ["a rough start in PBEsol or PBEsol+U, an HSE06 relaxation, and the couplings in HSE06 and then in the three other methods, and in PBEsol on a mesh, in VASP (217 atoms): 6,463 s on 32 vCPUs (AMD EPYC)."]}